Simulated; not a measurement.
{"formula": "AgNO2", "space_group": "Imm2", "property": "band gap under pressure", "method": {"name": "r²SCAN+rVV10, from cells of slightly less and more volume with the shape and atoms relaxed, at 0 K", "program": "dft", "known_error": "In our tests of r²SCAN on nine mostly stiff crystals without moments, the gap's dE/d ln V was on average 1.0 eV from the measured one and its dE/dP 7 meV per GPa, though a soft crystal's error per GPa can be many times that."}, "notes": ["The remaining notes are on the crystal's structure and ground state.", "r²SCAN+rVV10 puts Cu's and Ag's filled d levels too high, so such a compound's gap is typically 0.8 to 1.5 eV too narrow, and can close."], "caution": "Some of these results are doubtful; see the notes after them.", "structure": {"cell": {"a": 3.159, "b": 6.336, "c": 5.115}, "sites": [["Ag", "2a", 0, 0, 0], ["N", "2a", 0, 0, 0.4414], ["O", "4d", 0, 0.1662, 0.5738]], "relaxed_in": "r²SCAN+rVV10", "starting_structure": "a measured one from the Crystallography Open Database"}, "values": {"gap_slope_with_pressure_meV_per_GPa": -106, "gap_slope_with_log_volume_eV": 3.94, "least_direct_gap_slope_with_log_volume_eV": 4.36, "hydrostatic_bulk_modulus_GPa": 37.3}, "ground_state": {"method": "r²SCAN+rVV10", "program": "dft", "energy_above_hull_meV_per_atom": 103, "band_gap_eV": 1.35, "magnetic_order": "none"}, "notes_on_the_results": {"notes": ["With 2% less and more volume (steps of 0.02 in ln V), and the shape and atoms relaxed, the pressure changes by +0.81 and −0.68 GPa, which is a bulk modulus of 37.3 GPa. Each 1% of volume changes a by 0.78%, b by 0.19% and c by 0.03%.", "The r²SCAN+rVV10 gap changes by −80 meV when squeezed and by +78 meV when stretched, so dE/d ln V is 3.94 eV and dE/dP is −105.8 meV per GPa.", "The least direct gap changes by −89 meV when squeezed and by +86 meV when stretched, so its dE/d ln V is 4.36 eV and its dE/dP is −117.0 meV per GPa.", "In this method a strain lowers the structure's energy, so it is mechanically unstable, and these results are for it with its symmetry kept.", "The remaining notes are on the crystal's structure and ground state.", "Its volume ends 9% smaller and its cell's a ends 10% shorter than in the measured structure from which it began, which is beyond the usual error.", "The crystal's strongest bonds, judged by their lengths, formed chains before its relaxation, and now form a three-dimensional network."]}, "run_times": {"this_property": ["r²SCAN+rVV10 relaxation in a fixed cell, 6 runs (4 atoms, 720 k-points): from 12 s (1 step) to 19 s (4 steps) on 4 vCPUs (AMD EPYC), summing to 89 s.", "r²SCAN+rVV10 single point with band energies, 3 runs (4 atoms, 192 k-points): from 5 s (bands at 73 k-points) to 6 s (bands at 77 k-points) on 4 vCPUs (AMD EPYC), summing to 17 s.", "Together these used 7.1 vCPU-minutes."]}}